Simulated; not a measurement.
{"formula": "BaVO2(AsO4)", "space_group": "P2_1/c", "property": "Seebeck coefficient against doping and temperature", "of": {"carriers": "electrons"}, "method": {"name": "Boltzmann equation at a constant relaxation time, on r²SCAN's bands with spin–orbit coupling", "program": "The DFT code and BoltzTraP2 26.3.1", "known_error": "In our only tests with gaps over 1 eV in r²SCAN, on three oxides and TiCoSb, whose gaps reach 2.2 eV, it fell short of all 14 measured coefficients, typically by a third. Our checks add no k-points between the lines that a note describes, so a value can occasionally be off by several times what they show, above all where many bands cross near an edge, as in a supercell."}, "notes": ["Each mass is that of one parabolic band with as many electrons and the same conductivity or Seebeck coefficient.", "The values without an axis are for grains of all orientations side by side. In so low a symmetry the axes are the conductivity's principal ones, which are found anew at each doping and temperature.", "While one sign of carrier conducts, the coefficient depends on how the relaxation time changes with energy, and not on its length. The second set of values has scattering in proportion to the density of states, which in doped crystals missed measurements by more, nearly always falling short, and sometimes had the wrong sign.", "The highest power factor is sought among the dopings of 10¹⁷ to 10²¹ per cm³ that give the coefficient the carriers' own sign, and leave the Fermi level within 0.5 eV of the gap.", "Doping only moves the Fermi level in the static crystal's bands, which is crude at 10²¹ per cm³. Phonon drag and polarons are left out, and whether the crystal can be so doped or so heated isn't calculated.", "The remaining notes are on the crystal's structure and ground state.", "In our tests on thirteen oxides of pentavalent V, the gap in r²SCAN was from 13% narrower than the measured one to 30% wider, and more often wider."], "caution": "Some of these results are doubtful; see the notes after them.", "structure": {"cell": {"a": 5.743, "b": 10.223, "c": 8.913, "beta": 90.78}, "sites": [["Ba", "4e", 0.1443, 0.1947, 0.0869], ["V", "4e", 0.3465, 0.5908, 0.0862], ["As", "4e", 0.3461, 0.6148, 0.7198], ["O", "4e", 0.1037, 0.6381, 0.1602], ["O", "4e", 0.1063, 0.5786, 0.6229], ["O", "4e", 0.2857, 0.6761, 0.8941], ["O", "4e", 0.3092, 0.0621, 0.5225], ["O", "4e", 0.4759, 0.2273, 0.8586], ["O", "4e", 0.4876, 0.0326, 0.2345]], "relaxed_in": "r²SCAN", "starting_structure": "a calculated one from the Materials Project"}, "values": {"net_doping_per_cm3": [1e+18, 1e+19, 1e+20, 1e+21], "seebeck_coefficient_microvolt_per_K": {"300 K": [-748, -549, -350, -147], "600 K": [-772, -573, -374, -168], "900 K": [-786, -587, -388, -184]}, "seebeck_coefficient_with_scattering_by_density_of_states_microvolt_per_K": {"300 K": [-729, -530, -332, -131], "600 K": [-766, -568, -369, -165], "900 K": [-783, -584, -385, -181]}, "seebeck_coefficient_by_axis_microvolt_per_K": {"best conducting": {"300 K": [-730, -532, -333, -162], "600 K": [-780, -581, -382, -176], "900 K": [-790, -591, -392, -187]}, "second": {"300 K": [-763, -565, -366, -131], "600 K": [-763, -565, -366, -161], "900 K": [-780, -582, -383, -179]}, "third": {"300 K": [-755, -556, -357, -150], "600 K": [-771, -572, -373, -165], "900 K": [-786, -588, -388, -184]}}, "conductivity_over_relaxation_time_1e18_per_ohm_m_s": {"300 K": [0.0018, 0.018, 0.18, 1.6], "600 K": [0.00099, 0.0099, 0.098, 0.86], "900 K": [0.00064, 0.0064, 0.064, 0.57]}, "conductivity_over_relaxation_time_by_axis_1e18_per_ohm_m_s": {"best conducting": {"300 K": [0.0023, 0.023, 0.23, 1.9], "600 K": [0.0013, 0.013, 0.13, 1.1], "900 K": [0.00084, 0.0084, 0.083, 0.75]}, "second": {"300 K": [0.0021, 0.021, 0.21, 1.8], "600 K": [0.0011, 0.011, 0.11, 0.97], "900 K": [0.00072, 0.0071, 0.071, 0.62]}, "third": {"300 K": [0.001, 0.01, 0.1, 0.9], "600 K": [0.00058, 0.0058, 0.057, 0.5], "900 K": [0.00037, 0.0037, 0.037, 0.32]}}, "fermi_level_above_the_conduction_band_bottom_eV": {"300 K": [-0.18, -0.12, -0.06, 0.0], "600 K": [-0.41, -0.29, -0.17, -0.04], "900 K": [-0.65, -0.47, -0.29, -0.1]}, "conductivity_mass_in_electron_masses": {"300 K": [15, 16, 16, 18], "600 K": [28, 28, 29, 33], "900 K": [44, 44, 44, 50]}, "seebeck_mass_in_electron_masses": {"300 K": [7.2, 7.2, 7.0, 5.9], "600 K": [4.3, 4.3, 4.2, 3.6], "900 K": [3.2, 3.2, 3.2, 2.8]}, "highest_power_factor_over_relaxation_time_1e10_W_per_m_K2_s": {"300 K": 3.7, "600 K": 2.6, "900 K": 1.9}, "doping_at_that_power_factor_per_cm3": {"300 K": 6e+20, "600 K": 7e+20, "900 K": 8e+20}, "seebeck_coefficient_at_that_power_factor_microvolt_per_K": {"300 K": -196, "600 K": -204, "900 K": -205}, "gap_of_these_bands_eV": 3.03}, "ground_state": {"method": "r²SCAN", "program": "dft", "energy_above_hull_meV_per_atom": 0, "magnetic_order": "none"}, "notes_on_the_results": {"notes": ["The electrons are so heavy that they may hop rather than move in bands, which the calculation assumes.", "The bands have a gap of 3.03 eV, against a gap of 3.03 eV without spin–orbit coupling.", "Within 0.3 eV of their bottom, the conduction bands have minima at the zone-boundary point k = (0.5, 0, 0) (one valley), at the zone-boundary point k = (0.5, 0.5, 0) (one valley, 0.04 eV higher), at the zone-boundary point k = (0.5, 0, −0.5) (one valley, 0.04 eV higher), at the zone-boundary point k = (0.5, 0, 0) (one valley, 0.18 eV higher) and further off at other points. Here k is in the reciprocal axes of the conventional cell. Valleys with a barrier of under 15 meV between them count as one. Where two bands cross, the interpolation can make the crossing look like a valley.", "The sums count the calculated bands' states within 1.2 eV of the band edges, with BoltzTraP2's limit on the Fermi function's argument (fd._FD_XMAX) set to 60. For the second set, our script finds the mean squared velocity at each energy in bins of 0.005 meV, on up to eight randomly shifted k-meshes.", "BoltzTraP2 interpolated the bands from 231 k-points that symmetry leaves distinct, and misses further points near the edges by about 1 meV. The crystal's lattice planes lie up to 10.2 Å apart, so each k-point near a band edge was put on a line of 12 across the zone, at right angles to those planes. As a check, the sums were repeated with lines of half as many, and with a Fourier series that is smoother from one line to the next, each time with other random shifts. That changes the given tables of Seebeck coefficients and conductivities by 5% or less, with a coefficient's size taken as at least 86 μV/K and at most 500."]}, "run_times": {"this_property": ["r²SCAN+SOC single point with band energies, 2 runs (36 atoms, 24 k-points): 56 s (bands at 30 k-points) and 64 s (bands at 68 k-points) on 16 vCPUs (AMD EPYC).", "r²SCAN+SOC single point with band energies, 2 runs (36 atoms, 24 k-points): 3.9 min (bands at 88 k-points) and 5.0 min (bands at 87 k-points) on 16 vCPUs (Intel Xeon).", "BoltzTraP2, band interpolation and Boltzmann transport, 3 runs (36 atoms, 35 bands): from 26 s to 31 s (both of those: 231 irreducible k-points) on 4 vCPUs (AMD EPYC), summing to 85 s.", "BoltzTraP2, band interpolation and search for valleys (36 atoms, 35 bands, 62 irreducible k-points): 2 s on 4 vCPUs (Intel Xeon).", "Together these used 3.0 vCPU-hours."]}}